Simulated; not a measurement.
{"formula": "C12H32N2O9", "space_group": "C2", "property": "Bader charges", "method": {"name": "r²SCAN+rVV10, with Bader's analysis of the density", "program": "our DFT code", "known_error": "In our tests on over 100 crystals, our DFT code's and VASP's mean charges of an element differed by 0.01 e in the median, and by about 0.3 e at most, in perchlorates, where our DFT code's match a calculation with all the electrons."}, "notes": ["Sites are numbered by element in the order of the structure's list, and are given only where an element's atoms differ by 0.05 e or more.", "A Bader charge is not an oxidation state: in a salt it's usually smaller, and in an alloy it also counts how the atoms share the space.", "Our own script averages the atoms' charges, and gives any maximum of the density on a bond between two like atoms of a non-metal or metalloid to those atoms.", "The remaining notes are on the crystal's structure and ground state.", "In a crystal of molecules, the gap in r²SCAN+rVV10 was typically 35 to 45% narrower than by G₀W₀ in our tests."], "values": {"mean_charges_e": {"C": 0.34, "H": 0.22, "O": -1.0, "N": -1.15}, "charges_of_unlike_sites_e": {"C1": -0.04, "C2": 1.75, "C3": -0.01, "C4": 0.02, "C5": 0.06, "C6": 0.29, "H1": 0.03, "H2": 0.6, "H3": 0.02, "H4": 0.0, "H5": 0.0, "H6": 0.52, "H7": 0.64, "H8": 0.01, "H9": 0.0, "H10": 0.64, "H11": 0.1, "H12": 0.5, "H13": 0.0, "H14": 0.0, "H15": 0.02, "H16": 0.5, "O1": -1.2, "O2": -1.27, "O3": -1.28, "O4": -0.68, "O5": -0.67}, "mean_basin_volumes_Å3": {"C": 7.7, "H": 5.0, "O": 15.9, "N": 11.7}}, "structure": {"cell": {"a": 10.014, "b": 7.235, "c": 11.828, "beta": 92.53}, "sites": [["C", "4c", 0.0771, 0, 0.3308], ["C", "4c", 0.1068, 0.5224, 0.8462], ["C", "4c", 0.1836, 0.4337, 0.497], ["C", "4c", 0.186, 0.3873, 0.6227], ["C", "4c", 0.2248, 0.018, 0.3056], ["C", "4c", 0.2459, 0.9981, 0.1783], ["H", "4c", 0.0152, 0.0888, 0.2751], ["H", "4c", 0.0389, 0.1365, 0.9469], ["H", "4c", 0.0421, 0.8576, 0.3202], ["H", "4c", 0.0602, 0.0406, 0.4178], ["H", "4c", 0.0837, 0.3945, 0.6514], ["H", "4c", 0.1001, 0.7871, 0.1438], ["H", "4c", 0.109, 0.4158, 0.0992], ["H", "4c", 0.1179, 0.3404, 0.4482], ["H", "4c", 0.1466, 0.5743, 0.4824], ["H", "4c", 0.159, 0.8558, 0.8197], ["H", "4c", 0.1881, 0.1038, 0.1323], ["H", "4c", 0.2116, 0.8216, 0.0455], ["H", "4c", 0.2175, 0.9245, 0.5381], ["H", "4c", 0.2189, 0.2441, 0.6364], ["H", "4c", 0.2437, 0.66, 0.6749], ["H", "4c", 0.2561, 0.7091, 0.1636], ["O", "2a", 0, 0.052, 0], ["O", "4c", 0.0409, 0.3805, 0.8692], ["O", "4c", 0.0608, 0.684, 0.8375], ["O", "4c", 0.2035, 0.4366, 0.0758], ["O", "4c", 0.2252, 0.9596, 0.8155], ["N", "4c", 0.1996, 0.8178, 0.1315]], "relaxed_in": "r²SCAN+rVV10", "starting_structure": "a measured one from the Crystallography Open Database"}, "ground_state": {"method": "r²SCAN+rVV10", "program": "our DFT code", "energy_above_hull_meV_per_atom": 180, "magnetic_order": "none"}, "notes_on_the_results": {"notes": ["The basins leave out 2% of the cell, where the density is under 0.001 electrons per bohr³.", "The remaining notes are on the crystal's structure and ground state.", "Its volume ends 6% smaller than in the measured structure from which it began. The calculation leaves out thermal and zero-point expansion."]}, "run_times": {"this_property": ["Our DFT code, r²SCAN+rVV10 single point with Bader charges (55 atoms, 100 k-points): 26 s on 16 vCPUs (Intel Xeon)."]}}